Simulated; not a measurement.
{"formula": "Na2AgHgCl5", "space_group": "Cmc2_1", "property": "relaxed structure and formation energy", "method": {"name": "r²SCAN+rVV10", "program": "dft"}, "notes": ["A learned potential took the relaxation's first steps, and DFT finished it. No distortion of lower symmetry was looked for, except any that an order of spins or orbitals brings, so the crystal may be unstable against one.", "The values with spin–orbit coupling rest on a further run, with no atom moved. All the others leave it out.", "The hull is built from a list of measured and predicted phases of these elements, in the same method. Most of those were relaxed by a learned potential and then loosely by DFT, which in a few left the potential's cell as it was.", "In our tests the cohesive energies of 22 transition metals missed by 0.4 eV per atom on average, and a compound carries its elements' errors in proportion.", "A label such as Na1 counts that element's sites, in the structure's order.", "The formation energy is relative to bcc Na, fcc Ag, solid Hg and Cl₂ molecules.", "Our list of phases has no other structure of this formula, so none was compared.", "r²SCAN+rVV10 puts Cu's and Ag's filled d levels too high, so such a compound's gap is typically 1 to 2 eV too narrow, and can close."], "values": {"formation_energy_eV_per_atom": -1.339, "energy_above_hull_meV_per_atom": 46, "cohesive_energy_eV_per_atom": 2.75, "band_gap_eV": 2.21, "gap_is_direct": false, "least_direct_gap_eV": 2.4, "density_g_per_cm3": 4.07, "volume_Å3_per_atom": 24.11, "magnetic_order": "none", "formation_energy_with_spin_orbit_eV_per_atom": -1.335, "band_gap_with_spin_orbit_eV": 2.19, "least_direct_gap_with_spin_orbit_eV": 2.37, "dimensions_of_bonding": 3, "is_polar": true, "nearest_neighbours_Å": {"Hg–Cl": 2.48, "Ag–Cl": 2.51, "Na–Cl": 2.78}, "neighbours": {"Na1": "6 Cl at 2.78 to 2.94 Å [NaCl₆ octahedron, angles 77 to 117°]", "Na2": "6 Cl at 2.79 to 3.00 Å [NaCl₆ octahedron, angles 79 to 119°]", "Ag": "5 Cl at 2.51 to 2.79 Å [distorted AgCl₅ trigonal bipyramid]", "Hg": "6 Cl at 2.48 to 2.85 Å [HgCl₆ octahedron, uneven bonds, angles 86 to 96°]", "Cl1": "1 Hg at 2.55 Å, 2 Ag at 2.68 Å and 2 Na at 2.94 and 3.00 Å", "Cl2": "3 Na (1 at 2.79 and 2 at 2.85 Å) and 2 Hg at 2.85 Å", "Cl3": "1 Ag at 2.72 Å, 2 Hg at 2.73 Å and 1 Na at 2.79 Å", "Cl4": "1 Hg at 2.48 Å, 2 Na at 2.78 Å and 1 Ag at 2.79 Å", "Cl5": "1 Ag at 2.51 Å and 4 Na (2 at 2.81 and 2 at 2.84 Å)"}, "shortest_distances_of_other_pairs_Å": {"Na–Hg": 3.59, "Na–Na": 3.67, "Ag–Hg": 3.87, "Ag–Ag": 3.91, "Hg–Hg": 3.91}, "lowest_mixture_of_other_formulas": [{"formula": "NaCl", "space_group": "Fm-3m", "share_of_atoms": 0.444, "formation_energy_eV_per_atom": -2.147, "structure_is_from": "the Materials Project"}, {"formula": "HgCl2", "space_group": "Pnma", "share_of_atoms": 0.333, "formation_energy_eV_per_atom": -0.845, "structure_is_from": "the Materials Project"}, {"formula": "AgCl", "space_group": "Fm-3m", "share_of_atoms": 0.222, "formation_energy_eV_per_atom": -0.673, "structure_is_from": "the Materials Project"}], "energy_above_that_mixture_meV_per_atom": 46}, "structure": {"cell": {"a": 3.911, "b": 15.874, "c": 13.982}, "sites": [["Na", "4a", 0, 0.07, 0], ["Na", "4a", 0, 0.1456, 0.4047], ["Ag", "4a", 0, 0.4426, 0.2354], ["Hg", "4a", 0, 0.2479, 0.634], ["Cl", "4a", 0, 0.0886, 0.6091], ["Cl", "4a", 0, 0.2455, 0.9858], ["Cl", "4a", 0, 0.2734, 0.2678], ["Cl", "4a", 0, 0.4039, 0.6383], ["Cl", "4a", 0, 0.4837, 0.8945]], "relaxed_in": "r²SCAN+rVV10", "before_relaxation": {"source": "a calculated one from the Alexandria database", "space_group": "Cmc2_1", "cell": {"a": 4.062, "b": 16, "c": 14.421}, "sites": [["Na", "4a", 0, 0.0728, 0], ["Na", "4a", 0, 0.1485, 0.4127], ["Ag", "4a", 0, 0.4446, 0.241], ["Hg", "4a", 0, 0.2482, 0.6415], ["Cl", "4a", 0, 0.0884, 0.6218], ["Cl", "4a", 0, 0.2489, 0.993], ["Cl", "4a", 0, 0.2713, 0.2702], ["Cl", "4a", 0, 0.4039, 0.6342], ["Cl", "4a", 0, 0.4834, 0.8976]]}}, "notes_on_the_results": {"notes": ["Through its 6 Cl, Na1 shares a face with 1 Na, edges with 2 Na, 2 Ag and 2 Hg, and corners with 4 Na (Na–Cl–Na 129 to 144°), 2 Ag and 1 Hg. Through its 6 Cl, Na2 shares faces with 1 Na and 1 Hg, edges with 2 Na, and corners with 4 Na (Na–Cl–Na 129 to 144°), 5 Ag and 4 Hg. Through its 5 Cl, Ag shares edges with 2 Na and 2 Hg, and corners with 7 Na, 2 Ag (Ag–Cl–Ag 94°) and 1 Hg. Through its 6 Cl, Hg shares a face with 1 Na, edges with 2 Na, 2 Ag and 2 Hg, and corners with 5 Na and 1 Ag.", "No moments survive from a start with parallel spins.", "The band gap is indirect, from the zone-boundary point k = (0.5, 0.5, 0) to Γ. The least direct gap lies at Γ. Here k is in the reciprocal axes of the conventional cell."], "on_the_method": {"known_error": "On compounds with a large volume per atom in our tests, it missed measured formation enthalpies by 0.06 eV per atom and volumes by 1.7% on average. Its competing phases and elements may have used any of our builds. Put on one zero, their energies agreed within 0.13 meV per atom in nine of ten, but about one magnetic run in fifty ended in another state."}}, "run_times": {"relaxation_and_ground_state": ["The learned potential PET-MAD, first guess at the structure, which DFT may not use (18 atoms): 12 s on 4 vCPUs (AMD EPYC).", "r²SCAN+rVV10 single point, 2 runs (18 atoms): 33 s (20 k-points) and 50 s (24 k-points, spin-polarised) on 4 vCPUs (Intel Xeon).", "r²SCAN+rVV10 single point (18 atoms, 96 k-points): 19 s on 16 vCPUs (Intel Xeon).", "r²SCAN+rVV10 relaxation (18 atoms, 24 k-points, 7 steps): 19 s on 16 vCPUs (Intel Xeon).", "r²SCAN+rVV10 single point with band energies, 2 runs (18 atoms, 24 k-points): 15 s (bands at 27 k-points) and 27 s (bands at 82 k-points) on 16 vCPUs (Intel Xeon).", "r²SCAN+rVV10+SOC single point with band energies (18 atoms, 20 k-points, bands at 12 k-points): 17 s on 16 vCPUs (AMD EPYC).", "Together these used 32 vCPU-minutes."]}}